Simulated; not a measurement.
{"subject": "A step of wet etching: the Si–Ge bond of Si(OSiH₃)(GeH₃)₂–GeH₃, attacked in water by HO₂⁻, as an oxidant, with 3 further water molecules", "context": "The cluster is a free molecule that stands for one site of SiGe under its native oxide, with no lattice to hold it. The etchant is met in the SC-1 clean. Clusters and etchants are crossed systematically, so this needn't be a workable etch, and one step's rate isn't a film's etch rate.", "cluster_smiles": "[SiH3]O[Si:1]([GeH3])([GeH3])[GeH3:2]", "etchant_smiles": "[O-:3][OH:4]", "numbered_atoms": "1 is the centre, 2 leaves it, and 3 or an atom like it attacks, and parts from 4. Protons on N, O, S and halogens are free to move, so the names are of the starting forms.", "total_charge": -1, "method": {"search": "A learned potential (OrbMol-v2), with a correction for the solvent that we fitted to DFT, searched at random for the complexes, intermediates and saddles, with protons passing directly or by way of the other molecules. It kept only paths on which the named etchant breaks the named bond, though a water may bind the centre too, and which leave the cluster's other bonds whole. So an attack by another of the molecules, on another bond or on a capping group may be faster. Most of that search ran on a quicker network that we taught to copy the potential, which then refined the lowest. All structures are closed shells, so no path by way of radicals, or of the solid's own electrons and holes, was searched.", "structures_and_vibrations": "B3LYP-D4 in PySCF, in a C-PCM continuum of water with SMD's radii (but at least 2 Å for metals), then converged the lowest candidates, followed each saddle downhill to both its ends by relaxations in short steps, and gave the vibrations, by differences of its forces. Its basis is def2-SVP on H to F, and def2-TZVP on heavier atoms without the main groups' f functions, with diffuse functions on N, chalcogens and halogens. Every structure, vibration and energy here is from DFT or beyond. ", "energies": "Final energies are single points by PySCF, in the def2-TZVPD basis with density fitting, in SMD's continuum of water at 25 °C, with SMD18's radii for Br and I and at least 2 Å for each metal. Elements past Kr have def2's scalar-relativistic core potentials, and there is no other relativity, no spin–orbit coupling and no counterpoise correction. The second continuum is C-PCM, with 1.2 times the van der Waals radii (1.32 Å for H, and at least 2.4 Å for metals) and no surface tensions. The values in a vacuum are on the same structures. There most ions with two or more negative charges don't bind their last electrons, which only the basis holds in. CCSD(T) is a composite estimate of its basis limit in a vacuum, with ωB97M-V's solvation energy added: Hartree–Fock in quadruple zeta, MP2's correlation extrapolated from triple and quadruple zeta (both by PySCF), and Psi4's DLPNO-CCSD(T) less its local MP2 in triple zeta, with its normal cut-offs, but for a tight one on pairs and looser ones on triples. The bases are jun-cc-pV(n+d)Z for H, B to F and Al to Cl, cc-pwCVnZ for the d block, and aug-cc-pwCVnZ less its highest diffuse shell for the heavier p block, with core potentials from Cu on. The d block's outer cores and the heavier p block's d shells are correlated, and other cores are frozen. On 14 small reactions of ours, the local approximation was 0.014 eV (0.6% of their mean size) from canonical CCSD(T) on average, and at most 0.04 eV (3%), and bound every complex a little too weakly.", "charges_and_bond_orders": "Charges, Wiberg's bond orders (both in intrinsic atomic orbitals) and frontier levels are ωB97M-V's in SMD. Atoms are numbered by their lines in that point's own structure, and angles are in degrees.", "free_energies": "A free energy adds to each method's energy the zero-point and thermal terms of a rigid rotor and harmonic oscillator, with Grimme's free-rotor entropy for soft modes, at 1 mol/L. Each state is the lowest arrangement that was found for it, with no symmetry number or entropy of conformers, so values are for one bond. Changes of conformer and of hydrogen bonds, the moves of protons away from an intermediate's centre or within the reactants' and products' complexes, and a metal's uptake of water are all taken to be fast.", "barriers_and_rates": "The barrier is the largest rise in free energy along the path, from the separate reactants, their complex, or any intermediate that is reached before that rise's top. B3LYP-D4, with estimated thermal terms, judges which minima off the path are so reached. But where such a minimum seemed deep enough to raise the barrier, and its way in lay within about 30 kJ/mol of that top, ωB97M-V at 25 °C settles it for all methods. Every method's barrier is along the path that is lowest by ωB97M-V, which needn't be its own lowest. Rates are Eyring's, with no tunnelling or recrossing. The continuum is that of pure water at 25 °C at every temperature, which is a rough stand-in for a hot or concentrated bath, and its own entropy is counted in the energy. Bringing molecules together costs a gas's entropy here, so a barrier from the separate reactants probably grows too fast with temperature, by roughly 15 kJ/mol in 100 K, and these rates give no reliable activation energy."}, "known_errors": "These calculations missed their check against measurements, in every method. On 31 measured rates of molecules in water, ωB97M-V's barriers are 13 kJ/mol (17%) off on average, which is over a hundredfold in rate. It orders 49 of 53 clearly different pairs of molecules' rates rightly, but its differences are about as far off as the measured ones are large. Against 19 etch rates of Si, Ge and their compounds, each taken as one site's barrier, it's 27 kJ/mol (30%) off, and orders only 16 of 21 clear pairs rightly, so it doesn't predict selectivities. Its 22 activation energies are 30 kJ/mol (51%) too low on average. No molecule tested an oxidation, fluoride's attack on Si, or any bond of Si or Ge but Si–O, and nothing tested HfO₂, ZrO₂, a low-k film or any III–V compound but AlN. For bonds of Ge, ωB97M-V rightly makes SiGe slower than Si in TMAH, but with a barrier 40 kJ/mol (46%) too high. That of Ge in H₂O₂ is 57 (83%) too high, which wrongly makes it slower than Si there, though it really etches far faster. In our oxidations by peroxides, ωB97M-V is on average 14 kJ/mol (about 12% of the barrier) above CCSD(T) at 100 highest saddles whose O–O is over 1.7 Å, by up to 49, but on average level with it at 292 shorter ones. So a barrier with a long O–O is probably too high, and its choice between two mechanisms with unlike O–O lengths is unreliable. The products' complex is the lowest oxidised form that was found, which may lie further steps beyond the last saddle. In our own tests, three new searches in place of the one, with an earlier and less thorough way of following them up, moved 102 barriers by 4 kJ/mol (6%) on average, 13 of them by over 10, and by at most 26. Converging and vibrating the structures again in a triple-zeta basis on every atom moved 21 smaller cases' barriers by 1.2 kJ/mol (1.4%) on average, and by at most 4. The forces leave out the grid's response. Adding it, on a finer grid, moved 34 structures' free energies by 0.3 kJ/mol on average (0.4% of a typical barrier), and by at most 3.", "separate_reactants": {"about": "The zero of every level is the cluster alone at 1 mol/L, and the etchant together with its waters at 1 mol/L, each in the continuum. The etchant's waters are arranged as in a further search, for forms with fewer hydrogen bonds, whose softer vibrations lower the free energy. ", "cluster": {"centre": "Si3", "centre's_charge": 0.62, "centre's_neighbours": [{"atoms": "Si3–Ge6", "group": "GeH₃, which leaves", "length_ang": 2.398, "bond_order": 0.95, "charge": 0.2}, {"atoms": "Si3–O2", "group": "O(Si)", "length_ang": 1.664, "bond_order": 0.72, "charge": -1.0, "hydrogen_bonds_accepted": 0, "angle_from_the_leaving_atom": 110}, {"atoms": "Si3–Ge4", "group": "GeH₃", "length_ang": 2.397, "bond_order": 0.95, "charge": 0.2, "angle_from_the_leaving_atom": 109}, {"atoms": "Si3–Ge5", "group": "GeH₃", "length_ang": 2.392, "bond_order": 0.96, "charge": 0.22, "angle_from_the_leaving_atom": 110}], "highest_filled_eV": -9.113, "lowest_empty_eV": 0.931}, "etchant_with_its_waters": {"molecules": "HO₂⁻ + 3 H₂O", "highest_filled_eV": -8.871, "imaginary_modes_counted_as_real_per_cm": ["54i"]}}, "mechanism": "oxidation in several steps", "lowest_path_found": [{"point": "the reactants' complex", "molecules": "Ge₃Si₂H₁₂O + HO₂⁻ + 3 H₂O", "free_energy_at_25_C_kJ_per_mol": {"ωB97M-V": 37.8, "PBE0-D3(BJ)": 38.0, "r²SCAN-D4": 37.3, "LC-ωPBE-D3(BJ)": 39.0, "ωB97M-V in C-PCM": 49.2}, "energy_without_thermal_terms_by_ωB97M-V_kJ_per_mol": -33.3, "centre": "Si3", "centre's_charge": 0.59, "centre's_neighbours": [{"atoms": "Si3–Ge6", "group": "GeH₃, which leaves", "length_ang": 2.392, "bond_order": 0.96, "charge": 0.23}, {"atoms": "Si3–O2", "group": "O(Si)", "length_ang": 1.68, "bond_order": 0.7, "charge": -0.98, "hydrogen_bonds_accepted": 1, "angle_from_the_leaving_atom": 109}, {"atoms": "Si3–Ge4", "group": "GeH₃", "length_ang": 2.395, "bond_order": 0.95, "charge": 0.21, "angle_from_the_leaving_atom": 111}, {"atoms": "Si3–Ge5", "group": "GeH₃", "length_ang": 2.398, "bond_order": 0.95, "charge": 0.2, "angle_from_the_leaving_atom": 109}]}, {"point": "held point 1", "what": "No lower saddle was found for this part, in which Si3–O7 forms. In its place this is the structure relaxed with Ge6–O7 held apart, from which DFT falls to this part's other end when it's let go. But that descent doesn't close the held bond, and stops with those atoms still 2.89 Å apart.", "force_left_on_that_bond_eV_per_ang": 0.12, "free_energy_at_25_C_kJ_per_mol": {"ωB97M-V": 36.4, "PBE0-D3(BJ)": 41.5, "r²SCAN-D4": 36.8, "LC-ωPBE-D3(BJ)": 42.8, "ωB97M-V in C-PCM": 36.0}, "energy_without_thermal_terms_by_ωB97M-V_kJ_per_mol": -39.9, "note": "By ωB97M-V, with the thermal terms, it lies under a neighbouring minimum, and so is no barrier from that side.", "centre": "Si3", "centre's_charge": 0.61, "centre's_neighbours": [{"atoms": "Si3–Ge6", "group": "GeH₃, which leaves", "length_ang": 2.405, "bond_order": 0.95, "charge": 0.2}, {"atoms": "Si3–O2", "group": "O(Si)", "length_ang": 1.685, "bond_order": 0.67, "charge": -1.01, "hydrogen_bonds_accepted": 0, "angle_from_the_leaving_atom": 104}, {"atoms": "Si3–Ge4", "group": "GeH₃", "length_ang": 2.39, "bond_order": 0.95, "charge": 0.22, "angle_from_the_leaving_atom": 113}, {"atoms": "Si3–Ge5", "group": "GeH₃", "length_ang": 2.385, "bond_order": 0.96, "charge": 0.24, "angle_from_the_leaving_atom": 113}], "other_changing_bonds": [{"atoms": "Ge6–O7", "length_ang": 3.456, "bond_order": 0}]}, {"point": "intermediate 1", "what": "an adduct", "molecules": "Ge₃Si₂H₁₃O₃⁻ + 3 H₂O", "free_energy_at_25_C_kJ_per_mol": {"ωB97M-V": 10.0, "PBE0-D3(BJ)": 21.0, "r²SCAN-D4": 13.0, "LC-ωPBE-D3(BJ)": 21.5, "ωB97M-V in C-PCM": 1.2}, "energy_without_thermal_terms_by_ωB97M-V_kJ_per_mol": -68.8, "centre": "Si3", "centre's_charge": 0.69, "centre's_neighbours": [{"atoms": "Si3–Ge6", "group": "GeH₃, which leaves", "length_ang": 2.406, "bond_order": 0.91, "charge": 0.19}, {"atoms": "Si3–O2", "group": "O(Si)", "length_ang": 1.786, "bond_order": 0.5, "charge": -1.04, "hydrogen_bonds_accepted": 0, "angle_from_the_leaving_atom": 89}, {"atoms": "Si3–Ge4", "group": "GeH₃", "length_ang": 2.403, "bond_order": 0.92, "charge": 0.17, "angle_from_the_leaving_atom": 119}, {"atoms": "Si3–Ge5", "group": "GeH₃", "length_ang": 2.408, "bond_order": 0.92, "charge": 0.18, "angle_from_the_leaving_atom": 121}, {"atoms": "Si3–O7", "group": "O(O)", "length_ang": 1.941, "bond_order": 0.4, "charge": -0.51, "hydrogen_bonds_accepted": 2, "angle_from_the_leaving_atom": 84}]}, {"point": "saddle 1", "what": "Between the two ends of its descents, Ge6–O7 forms, Si3–Ge6 breaks, O7–O8 breaks and H29 moves from O11 to O8.", "unstable_mode_per_cm": "391i", "that_mode_mostly_changes": ["O7–O8", "Ge6–O7"], "free_energy_at_25_C_kJ_per_mol": {"ωB97M-V": 31.6, "PBE0-D3(BJ)": 25.9, "r²SCAN-D4": -1.9, "LC-ωPBE-D3(BJ)": 57.5, "ωB97M-V in C-PCM": 18.8}, "energy_without_thermal_terms_by_ωB97M-V_kJ_per_mol": -44.3, "centre": "Si3", "centre's_charge": 0.88, "centre's_neighbours": [{"atoms": "Si3–Ge6", "group": "GeH₃, which leaves", "length_ang": 2.576, "bond_order": 0.62, "charge": 0.07}, {"atoms": "Si3–O2", "group": "O(Si)", "length_ang": 1.746, "bond_order": 0.53, "charge": -1.02, "hydrogen_bonds_accepted": 1, "angle_from_the_leaving_atom": 164}, {"atoms": "Si3–Ge4", "group": "GeH₃", "length_ang": 2.414, "bond_order": 0.89, "charge": 0.14, "angle_from_the_leaving_atom": 91}, {"atoms": "Si3–Ge5", "group": "GeH₃", "length_ang": 2.407, "bond_order": 0.89, "charge": 0.14, "angle_from_the_leaving_atom": 91}, {"atoms": "Si3–O7", "group": "O(O)", "length_ang": 1.727, "bond_order": 0.64, "charge": -0.56, "hydrogen_bonds_accepted": 1, "angle_from_the_leaving_atom": 72}], "other_changing_bonds": [{"atoms": "Ge6–O7", "length_ang": 2.617, "bond_order": 0.14}, {"atoms": "O7–O8", "length_ang": 1.609, "bond_order": 0.83}], "other_imaginary_modes_counted_as_real_per_cm": ["22i"]}, {"point": "the products' complex", "molecules": "Ge₂Si₂H₉O₂⁻ + GeH₄O + 3 H₂O", "free_energy_at_25_C_kJ_per_mol": {"ωB97M-V": -434.4, "PBE0-D3(BJ)": -415.0, "r²SCAN-D4": -428.4, "LC-ωPBE-D3(BJ)": -425.6, "ωB97M-V in C-PCM": -435.1}, "energy_without_thermal_terms_by_ωB97M-V_kJ_per_mol": -511.9, "centre": "Si3", "centre's_charge": 1.14, "centre's_neighbours": [{"atoms": "Si3–Ge6", "group": "GeH₃(O), which leaves", "length_ang": 4.255, "bond_order": 0, "charge": 0.81}, {"atoms": "Si3–O2", "group": "O(Si)", "length_ang": 1.667, "bond_order": 0.68, "charge": -1.01, "hydrogen_bonds_accepted": 0}, {"atoms": "Si3–Ge4", "group": "GeH₃", "length_ang": 2.406, "bond_order": 0.88, "charge": 0.12}, {"atoms": "Si3–Ge5", "group": "GeH₃", "length_ang": 2.4, "bond_order": 0.89, "charge": 0.14}, {"atoms": "Si3–O8", "group": "O", "length_ang": 1.604, "bond_order": 0.93, "charge": -1.02, "hydrogen_bonds_accepted": 3}]}], "barrier": {"at_25_C_kJ_per_mol": {"ωB97M-V": 37.8, "PBE0-D3(BJ)": 41.5, "r²SCAN-D4": 37.3, "LC-ωPBE-D3(BJ)": 57.5, "ωB97M-V in C-PCM": 49.2}, "range_over_the_methods_kJ_per_mol": 20.2, "that_range_as_percent_of_ωB97M-V's_barrier": 53, "by_ωB97M-V_it_runs": "from the separate reactants to the reactants' complex", "its_parts_by_ωB97M-V_kJ_per_mol": {"energy_in_a_vacuum": -22.4, "the_continuum": -10.8, "zero_point_energy": 11.8, "thermal_enthalpy": -0.9, "minus_T_times_entropy": 60.2}, "the_same_rise_by_the_structures'_B3LYP-D4_kJ_per_mol": 39.0}, "rates": [{"celsius": 25, "barrier_by_ωB97M-V_kJ_per_mol": 37.8, "log10_of_the_rate_per_second_with_1_mol_per_L_of_etchant": {"ωB97M-V": 6.2, "PBE0-D3(BJ)": 5.5, "r²SCAN-D4": 6.3, "LC-ωPBE-D3(BJ)": 2.7, "ωB97M-V in C-PCM": 4.2}}, {"celsius": 80, "barrier_by_ωB97M-V_kJ_per_mol": 48.7, "log10_of_the_rate_per_second_with_1_mol_per_L_of_etchant": {"ωB97M-V": 5.7, "PBE0-D3(BJ)": 4.9, "r²SCAN-D4": 5.6, "LC-ωPBE-D3(BJ)": 2.6, "ωB97M-V in C-PCM": 4.0}}], "net_reaction": {"about": "That bond's reaction with the neutral reagent, between separate molecules in the continuum with no explicit water, each at 1 mol/L but for water, which is pure. The path's own products may differ from these, as by taking up water. Against eight measured equilibria, ωB97M-V's net reactions are 28 kJ/mol (109%) too favourable for the four in which HF replaces a borate's OH, and 6 (47%) off on average for the rest.", "smiles": "OO + [SiH3]O[Si]([GeH3])([GeH3])[GeH3] >> O + [SiH3]O[Si]([GeH3])([GeH3])[O][GeH3]", "free_energy_at_25_C_kJ_per_mol": {"ωB97M-V": -446.8, "PBE0-D3(BJ)": -424.1, "r²SCAN-D4": -435.9, "LC-ωPBE-D3(BJ)": -440.1, "CCSD(T)": -452.1, "ωB97M-V in C-PCM": -443.8}, "energy_without_thermal_terms_by_ωB97M-V_kJ_per_mol": -461.1}, "other_saddles_or_held_points": {"about": "These are the structures' own B3LYP-D4 energies, with no thermal terms, above the reactants' complex. None is on the paths above.", "list": [{"between": ["intermediate 1", "an intermediate with the bond broken and a new group on the centre"], "is_a_saddle": false, "energy_kJ_per_mol": 8.1, "changing_bonds_ang": ["Si–Ge 4.31"]}]}, "starts_in_the_search": 8687, "doubts": ["Some of these results are doubtful; see the notes after them."], "series": ["Si–GeH₃, with GeH₃ or OSiH₃ on the centre, in which what changes is the number of OSiH₃ groups on the centre", "Si(OSiH₃)(GeH₃)₂–GeH₃ with each etchant"], "structures_ang": {"the separate cluster": ["Si 1.829 0.213 2.210", "O 1.259 -0.197 0.722", "Si -0.044 -0.115 -0.310", "Ge -0.592 2.180 -0.731", "Ge 0.579 -1.211 -2.343", "Ge -1.929 -1.213 0.685", "H 1.055 -0.493 3.261", "H 1.708 1.677 2.415", "H 3.252 -0.189 2.279", "H -1.768 2.268 -1.726", "H 0.607 2.945 -1.332", "H -1.011 2.899 0.570", "H 0.948 -2.688 -2.084", "H 1.795 -0.519 -2.996", "H -0.594 -1.173 -3.344", "H -3.136 -1.164 -0.276", "H -1.616 -2.694 0.992", "H -2.340 -0.528 2.007"], "the reactants' complex": ["Si 1.018 0.072 2.307", "O -0.067 -0.187 1.077", "Si -1.534 0.457 0.573", "Ge -3.244 -0.191 2.120", "Ge -1.368 2.848 0.479", "Ge -2.019 -0.364 -1.620", "O 2.074 -1.334 -1.399", "O 1.054 -2.108 -0.692", "O 4.254 -1.875 -0.048", "O 2.272 1.242 -0.790", "O 1.277 -1.470 -3.889", "H 2.242 -0.696 1.996", "H 1.317 1.518 2.418", "H 0.430 -0.406 3.582", "H -4.602 0.385 1.670", "H -2.937 0.342 3.536", "H -3.368 -1.727 2.200", "H -0.208 3.281 -0.444", "H -2.681 3.426 -0.088", "H -1.130 3.466 1.873", "H -0.970 0.124 -2.639", "H -3.395 0.194 -2.044", "H -2.083 -1.903 -1.667", "H 0.646 -1.446 -0.097", "H 4.107 -1.462 0.816", "H 3.414 -1.667 -0.572", "H 2.106 0.274 -0.992", "H 1.406 1.670 -0.852", "H 1.585 -1.411 -2.927", "H 0.404 -1.052 -3.888"], "held point 1": ["Si -2.166 0.198 -3.754", "O -1.866 -0.503 -2.301", "Si -0.809 -0.474 -0.989", "Ge 1.369 -0.929 -1.860", "Ge -1.654 -2.155 0.477", "Ge -1.023 1.753 -0.108", "O 1.049 -0.660 1.243", "O 1.704 -1.885 1.696", "O 1.727 2.419 3.266", "O -0.171 0.356 3.283", "O 3.011 1.037 1.191", "H -1.048 1.094 -4.143", "H -3.418 0.991 -3.677", "H -2.324 -0.861 -4.780", "H 2.356 0.232 -1.617", "H 1.275 -1.118 -3.399", "H 1.990 -2.220 -1.290", "H -2.854 -2.885 -0.176", "H -2.140 -1.573 1.819", "H -0.602 -3.245 0.793", "H -1.624 2.645 -1.222", "H 0.315 2.382 0.326", "H -1.987 1.810 1.098", "H 1.114 -2.581 1.356", "H 2.249 2.053 2.517", "H 0.996 1.765 3.357", "H -1.028 0.657 2.947", "H 0.282 -0.083 2.478", "H 2.250 0.359 1.166", "H 3.027 1.420 0.302"], "intermediate 1": ["Si -1.957 -1.004 -3.431", "O -1.495 -0.174 -2.111", "Si -0.374 -0.242 -0.723", "Ge -1.552 -2.088 0.268", "Ge 1.582 -0.679 -2.057", "Ge -1.029 2.002 -0.152", "O 0.757 -0.097 0.848", "O 1.634 -1.241 1.050", "O 1.653 2.158 3.797", "O -0.390 0.258 3.282", "O 2.557 1.916 1.130", "H -1.026 -2.127 -3.732", "H -1.997 -0.108 -4.618", "H -3.318 -1.581 -3.249", "H -0.859 -2.761 1.483", "H -1.823 -3.218 -0.759", "H -2.948 -1.640 0.771", "H 1.393 -0.151 -3.505", "H 1.914 -2.185 -2.215", "H 2.870 -0.013 -1.513", "H -2.571 2.068 -0.004", "H -0.682 2.965 -1.317", "H -0.440 2.636 1.129", "H 1.054 -1.883 1.501", "H 2.052 2.139 2.899", "H 0.907 1.524 3.721", "H -1.231 0.717 3.138", "H -0.023 0.120 2.371", "H 1.912 1.182 0.959", "H 3.430 1.506 1.038"], "saddle 1": ["Si 0.179 -2.409 -2.675", "O 0.469 -1.182 -1.628", "Si 0.442 -0.878 0.092", "Ge 2.019 -2.596 0.715", "Ge -1.865 -1.437 0.490", "Ge 0.643 0.201 2.423", "O 0.858 0.786 -0.119", "O 0.902 1.351 -1.624", "O -1.438 4.076 0.569", "O 1.294 3.471 0.815", "O -1.705 2.193 -1.411", "H 1.389 -2.658 -3.498", "H -0.944 -2.044 -3.575", "H -0.174 -3.657 -1.953", "H 1.530 -3.415 1.934", "H 2.333 -3.618 -0.410", "H 3.381 -1.983 1.131", "H -2.747 -0.161 0.432", "H -2.463 -2.413 -0.559", "H -2.111 -2.067 1.881", "H -0.426 1.281 2.762", "H 0.419 -0.915 3.495", "H 2.004 0.843 2.819", "H 0.827 0.484 -2.086", "H -1.905 3.749 1.353", "H -1.600 3.391 -0.128", "H 0.352 3.751 0.778", "H 1.257 2.533 0.546", "H -0.768 1.899 -1.543", "H -2.152 1.422 -1.028"], "the products' complex": ["Si 1.800 1.375 1.633", "O 0.210 1.104 1.323", "Si -0.911 0.899 0.107", "Ge -1.198 3.063 -0.903", "Ge -2.901 0.194 1.248", "Ge 0.566 -2.883 1.378", "O 1.187 -2.094 -0.132", "O -0.431 -0.172 -0.987", "O 3.358 -0.806 -1.272", "O 1.430 0.709 -2.672", "O -2.091 -2.208 -1.532", "H 2.458 2.011 0.465", "H 2.488 0.101 1.949", "H 1.901 2.281 2.803", "H 0.113 3.556 -1.569", "H -2.278 3.056 -2.012", "H -1.615 4.156 0.111", "H -4.125 0.132 0.303", "H -3.284 1.152 2.403", "H -2.741 -1.215 1.869", "H -0.750 -3.610 1.037", "H 1.675 -3.867 1.775", "H 0.335 -1.807 2.452", "H -1.923 -2.827 -0.806", "H 2.697 -1.340 -0.774", "H 0.700 0.391 -2.062", "H 2.790 -0.204 -1.801", "H 1.458 1.669 -2.538", "H 0.564 -1.376 -0.452", "H -1.482 -1.442 -1.344"]}, "notes_on_the_results": {"doubts": ["The highest point of the climb is the reactants' complex, and no saddle, so the barrier is only a rough one."]}, "run_times": ["search by a learned potential (OrbMol-v2) plus a model of solvation (30 atoms): 783 s on 32 vCPUs (AMD EPYC).", "convergence of saddles, with the descents to their ends, by B3LYP-D4 in C-PCM water, in PySCF, 6 runs (30 atoms): 646 to 2,955 s each on 16 vCPUs (AMD EPYC).", "relaxation of the lowest candidates by B3LYP-D4 in C-PCM water, in PySCF, 4 runs (30 atoms): 71 to 1,044 s each on 16 vCPUs (AMD EPYC).", "vibrations by B3LYP-D4 in C-PCM water, in PySCF, 5 runs (30 atoms): 1,004 to 1,372 s each on 32 vCPUs (AMD EPYC, Intel Xeon).", "def2-TZVPD single points in PySCF, in four functionals in SMD water, and in ωB97M-V also in C-PCM and a vacuum, 7 runs (30 atoms): 740 to 1,195 s each on 8 vCPUs (AMD EPYC, Intel Xeon).", "search by a learned potential (OrbMol-v2) plus a model of solvation, 3 runs (12 to 19 atoms): 148 to 329 s each on 16 vCPUs (AMD EPYC, Intel Xeon).", "relaxation of the lowest candidates by B3LYP-D4 in C-PCM water, in PySCF, 2 runs (18 to 19 atoms): 275 to 334 s each on 8 vCPUs (AMD EPYC).", "vibrations by B3LYP-D4 in C-PCM water, in PySCF, 2 runs (18 to 19 atoms): 341 to 513 s each on 16 vCPUs (AMD EPYC, Intel Xeon).", "relaxation of the lowest candidates by B3LYP-D4 in C-PCM water, in PySCF, 3 runs (3 to 12 atoms): 17 to 139 s each on 4 vCPUs (AMD EPYC).", "vibrations by B3LYP-D4 in C-PCM water, in PySCF, 3 runs (3 to 12 atoms): 7 to 170 s each on 4 vCPUs (AMD EPYC).", "search by a learned potential (OrbMol-v2) plus a model of solvation, 2 runs (3 to 4 atoms): 10 to 60 s each on 4 vCPUs (AMD EPYC).", "def2-TZVPD single points in PySCF, in four functionals in SMD water, and in ωB97M-V also in C-PCM and a vacuum, 5 runs (3 to 19 atoms): 18 to 398 s each on 4 vCPUs (AMD EPYC, Intel Xeon)."]}